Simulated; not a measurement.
{"formula": "Na2Co2(C2O4)3·2H2O", "space_group": "P2_1/c", "property": "band gap", "method": {"name": "HSE06, without phonons or spin–orbit coupling", "program": "dft", "known_error": "In our tests on 44 magnetic insulators of 3d metals, HSE06 missed the measured gap, mostly an edge of absorption, by 0.7 eV on average, and was usually too wide."}, "notes": ["Whether the gap is direct is judged in the zone of the magnetic cell, which is twice as large as the crystal's primitive cell and folds its bands.", "Excitations within a partly filled d shell can absorb light far below this gap.", "The remaining notes are on the crystal's structure and ground state.", "r²SCAN+U+rVV10 can choose the wrong magnetic order, or give one to a crystal that really has none."], "structure": {"cell": {"a": 5.868, "b": 15.486, "c": 6.81, "beta": 99.61}, "sites": [["Na", "4e", 0.0371, 0.1834, 0.1875], ["Co", "4e", 0.2365, 0.1001, 0.7865], ["H", "4e", 0.3334, 0.026, 0.1409], ["H", "4e", 0.4661, 0.117, 0.1513], ["C", "4e", 0.002, 0.5369, 0.0766], ["C", "4e", 0.2918, 0.6503, 0.7116], ["C", "4e", 0.44, 0.7334, 0.7461], ["O", "4e", 0.0771, 0.6607, 0.672], ["O", "4e", 0.1089, 0.1041, 0.4816], ["O", "4e", 0.1145, 0.5251, 0.248], ["O", "4e", 0.3238, 0.0857, 0.0919], ["O", "4e", 0.3484, 0.2246, 0.7639], ["O", "4e", 0.3437, 0.6983, 0.2826], ["O", "4e", 0.4015, 0.5801, 0.726]], "relaxed_in": "r²SCAN+U+rVV10 (U = 2.3 eV on Co)", "starting_structure": "a measured one from the Crystallography Open Database"}, "values": {"band_gap_eV": 4.36, "gap_type": "direct", "least_direct_gap_eV": 4.36, "sizes_of_the_largest_moments_within_atomic_spheres_μB": {"Co": 2.63}}, "ground_state": {"method": "r²SCAN+U+rVV10", "program": "dft", "energy_above_hull_meV_per_atom": 76, "band_gap_eV": 3.26, "magnetic_order": "antiferromagnetic"}, "run_times": {"this_property": ["HSE06 single point (112 atoms, 4 k-points, spin-polarised): 3.3 min on 32 vCPUs (AMD EPYC)."]}}